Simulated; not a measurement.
{"material": "Ni₂Si on AlP(110)", "family": "semiconductors under one contact", "design": {"semiconductor": "AlP", "face": "(110)", "contact": "Ni2Si"}, "name": "Ni₂Si on AlP(110)", "semiconductor": "AlP", "semiconductor_face": "(110)", "contact": "Ni2Si", "contact_structure": "Co₂Si type", "contact_space_group": "Pnma", "spin": "none, so any magnetic order is left out", "terminating_element": null, "segregated_element": null, "method": "Periodic cells of alternating semiconductor and contact, each with two interfaces and its own orientation of the contact, which takes the strain. The learned potential PET-MAD chose each cell's endings and arrangement. Our DFT code then relaxed all but the semiconductor's middle in r²SCAN (PAW, 480 eV). A barrier joins r²SCAN's Fermi level to the bulk's HSE06 band edges through the electrostatic potential in that middle, with spin–orbit coupling in the valence edge. It and the interface energy are means of the cell's two interfaces. The interface energy is against the bulk semiconductor and the strained contact, whose strain energy is the learned potential's, at the chemical potentials given, which are in the middle of any range that is left free, and against the pure element for any added atoms. That with no reservoir has each cell at the potentials that favour it least, of those that the two crystals allow. A relaxation has settled once its forces are under 0.12 eV/Å and the next step promises under 0.03 eV, or once they are under 0.35 eV/Å and two steps have gained under 0.03 eV.", "check_against_measurements": {"summary": "The calculated electron barriers were compared with 84 published values, for cleanly laid metals and a few silicides on 16 semiconductors, and their difference between two semiconductors under one contact was 0.42 eV off (root mean square), or 0.38 eV without two partly finished cases. Diamond, SiC, GaN and ZnO were then set aside, as their barriers had been 0.6 to 1.2 eV off in separate checks of changing the contact, and on the other eleven it was 0.30 eV off, against 0.58 eV for predicting none, with barriers that were 0.16 eV too low on average, and nearly 0.4 eV on ZnS, ZnTe and CdTe. The difference between two contacts on one III–V crystal was worse than predicting none, and so was that between two nitrides or other such compounds on Si or Ge. On Ge, counting a later comparison, six of the seven contacts that were calculated under 0.35 eV measure 0.49 to 0.60. The ordered alloys, InAs, GaSb, AlSb, AlP, BP, BAs, BeTe, CdSe, the polar faces of CdS, compound contacts on any of these but Si and Ge, hole barriers, interface energies and the effect of changing the face are unchecked.", "properties": {"electron barrier": {"bar": "missed, with an error in a change of 0.42 eV, against a bar of 0.40 and 1.50 for predicting no change, once two partly finished cases are counted", "least_change_taken_as_resolved": "0.45 eV"}}, "failed": {"a barrier's change between two contacts on one III–V crystal": "an error in a change of 0.22 eV, against a bar of 0.40 and 0.17 for predicting no change", "a barrier's change between two nitrides or other such compounds on Si or Ge": "an error in a change of 0.36 eV, against a bar of 0.40 and 0.26 for predicting no change"}}, "notes": ["with one cell, the barrier is that of the arrangement found, and another search could give a different one", "every interface is clean and at 0 K; the search lets the outer 3 to 4 Å of each crystal mix, which for a reactive metal can take up most or all of the contact, as that may be only 11 Å thick", "the search is short and can miss the lowest arrangement, and the barriers have no image lowering or band bending", "the k-mesh is shifted to leave out the zone's centre, so states at a band's very edge aren't sampled; a negative barrier means that the Fermi level lies in the band, and its size is rough", "VASP supplied the band edges' small steps from the k-mesh to the true extrema, and the spin–orbit shift"], "electron_barrier_eV": 0.56, "hole_barrier_eV": 1.69, "hse06_band_gap_eV": 2.26, "interface_energy_J_per_m2": 1.31, "interface_energy_with_no_reservoir_J_per_m2": 1.41, "values_are": "means over the cells", "cells_without_a_result": 0, "barrier_standard_error_eV": 0.14, "barrier_standard_error_is": "from the 0.14 eV by which such a contact's cells usually scatter", "chemical_potentials_against_the_elements_eV": {"Al": -0.75, "P": -0.75, "Ni": -0.4, "Si": -0.79}, "cells": [{"contact_face": "(010)", "contact_strains_percent": [-4.0, -4.3], "area_angstrom2": 63.5, "formula": "Al39Ni66P39Si32", "electron_barrier_eV": 0.56, "hole_barrier_eV": 1.69, "interface_energy_J_per_m2": 1.31, "k_mesh": [4, 4, 1], "largest_force_eV_per_angstrom": 0.053, "relaxation_settled": true, "thickest_mixed_layer_angstrom": 0.0, "contact_atoms": 98, "contact_atoms_over_3.6_angstrom_from_the_semiconductors": 72, "structure_from_the_learned_potential": {"lattice_angstrom": [[3.869, 5.472, 0.0], [-7.738, 5.472, 0.0], [-1.317, 2.201, 41.054]], "species": ["Ni", "Ni", "Ni", "Ni", "Ni", "Ni", "Si", "Si", "Ni", "Si", "Si", "Ni", "Si", "Ni", "Si", "Si", "Ni", "Si", "Ni", "Ni", "Ni", "Ni", "Ni", "Ni", "Ni", "P", "Al", "Al", "P", "Al", "P", "P", "P", "P", "Al", "Al", "Al", "Al", "Al", "Al", "P", "P", "P", "Al", "P", "Al", "P", "Al", "P", "Al", "P", "Al", "P", "Al", "P", "Al", "P", "Al", "P", "Al", "P", "Al", "P", "Al", "P", "Al", "P", "Al", "P", "Al", "P", "Al", "P", "Al", "P", "Al", "P", "Al", "P", "Al", "P", "Al", "P", "Al", "P", "P", "P", "P", "Al", "Al", "Al", "Al", "Al", "Al", "P", "P", "P", "P", "Al", "P", "Al", "Al", "Ni", "P", "Ni", "Ni", "Ni", "Ni", "Ni", "Ni", "Si", "Si", "Ni", "Si", "Ni", "Si", "Ni", "Si", "Si", "Ni", "Si", "Si", "Ni", "Ni", "Ni", "Ni", "Ni", "Ni", "Ni", "Ni", "Ni", "Ni", "Si", "Si", "Ni", "Ni", "Si", "Si", "Ni", "Ni", "Si", "Si", "Si", "Si", "Ni", "Ni", "Ni", "Ni", "Ni", "Ni", "Ni", "Ni", "Ni", "Ni", "Ni", "Ni", "Si", "Si", "Ni", "Ni", "Si", "Si", "Ni", "Ni", "Si", "Si", "Si", "Si", "Ni", "Ni", "Ni", "Ni", "Ni", "Ni", "Ni", "Ni"], "cartesian_positions_angstrom": [[-2.335, 2.895, -15.942], [2.429, 5.414, -15.878], [-1.438, 8.055, -15.852], [-6.202, 5.791, -15.8], [-2.095, 5.498, -15.631], [-0.03, 4.299, -15.609], [-4.164, 4.501, -15.528], [-3.561, 9.332, -15.43], [-3.881, 7.049, -15.485], [-0.221, 1.843, -15.459], [0.239, 6.551, -15.344], [1.876, 2.869, -15.372], [-1.806, 3.865, -14.012], [-1.896, 9.698, -13.886], [1.642, 4.671, -13.926], [-2.05, 7.128, -13.896], [1.981, 6.999, -13.856], [-5.656, 6.634, -13.714], [-0.047, 8.228, -13.593], [-3.903, 10.956, -13.627], [-3.488, 5.425, -13.438], [0.314, 2.84, -13.363], [-0.425, 5.498, -13.274], [-3.979, 8.162, -13.241], [1.834, 5.4, -11.751], [-3.851, 9.787, -11.73], [-1.995, 2.531, -11.675], [-1.906, 8.257, -11.639], [-3.824, 4.145, -11.645], [-5.788, 8.247, -11.552], [-0.116, 4.125, -11.51], [-1.933, 6.874, -9.716], [-5.79, 6.856, -9.668], [1.948, 6.794, -9.648], [-3.854, 5.495, -9.702], [-3.84, 10.944, -9.654], [-0.012, 5.489, -9.608], [-1.922, 8.21, -7.749], [-5.798, 8.208, -7.72], [-1.941, 2.752, -7.721], [-3.864, 4.119, -7.766], [-3.858, 9.564, -7.745], [-0.0, 4.094, -7.716], [-3.862, 5.471, -5.801], [-1.93, 6.844, -5.818], [-7.735, 5.47, -5.8], [-5.798, 6.833, -5.805], [-0.002, 5.475, -5.785], [-1.934, 1.363, -5.813], [-1.935, 8.208, -3.869], [-3.869, 4.104, -3.869], [1.935, 2.736, -3.869], [-3.869, 9.576, -3.869], [-1.935, 2.736, -3.869], [0.0, 4.104, -3.869], [-3.869, 5.472, -1.935], [-1.935, 6.84, -1.935], [-7.738, 5.472, -1.935], [-5.804, 6.84, -1.935], [0.0, 5.472, -1.935], [-1.935, 1.368, -1.935], [-1.935, 8.208, 0.0], [-3.869, 4.104, 0.0], [-5.804, 8.208, 0.0], [-3.869, 9.576, 0.0], [-1.935, 2.736, 0.0], [0.0, 4.104, 0.0], [-3.869, 5.472, 1.935], [-1.935, 6.84, 1.935], [-7.738, 5.472, 1.935], [-5.804, 6.84, 1.935], [0.0, 5.472, 1.935], [-1.935, 1.368, 1.935], [-1.935, 8.208, 3.869], [-3.869, 4.104, 3.869], [-5.804, 8.208, 3.869], [-3.869, 9.576, 3.869], [-1.935, 2.736, 3.869], [0.0, 4.104, 3.869], [-3.878, 5.474, 5.785], [-1.939, 6.831, 5.809], [-7.737, 5.467, 5.804], [-5.806, 6.841, 5.817], [-0.003, 5.466, 5.803], [-1.936, 1.357, 5.803], [-3.879, 4.085, 7.708], [-0.003, 4.084, 7.747], [-3.875, 9.583, 7.765], [-1.951, 8.217, 7.718], [-1.941, 2.726, 7.722], [-5.804, 8.204, 7.75], [-3.902, 5.484, 9.593], [0.013, 5.45, 9.665], [-3.873, 10.955, 9.703], [-1.935, 6.778, 9.637], [1.929, 6.841, 9.667], [-5.822, 6.865, 9.714], [-4.002, 4.134, 11.5], [-1.937, 2.76, 11.549], [-3.834, 9.591, 11.632], [-5.791, 8.233, 11.649], [-2.005, 7.998, 11.653], [-2.041, 5.38, 11.724], [0.014, 4.295, 11.747], [-0.147, 2.652, 13.252], [-4.342, 5.477, 13.287], [-3.604, 2.81, 13.33], [-3.542, 10.891, 13.42], [-0.088, 5.529, 13.604], [-3.977, 8.287, 13.647], [2.059, 6.599, 13.712], [-5.943, 7.108, 13.908], [-1.996, 6.983, 13.828], [-2.252, 4.633, 13.889], [1.87, 4.226, 13.884], [-1.832, 9.302, 13.996], [-1.842, 2.888, 15.333], [-3.69, 6.535, 15.354], [-0.307, 7.274, 15.372], [-0.032, 1.344, 15.489], [0.232, 3.862, 15.449], [-4.24, 10.004, 15.518], [-5.746, 5.527, 15.606], [-3.893, 4.048, 15.584], [1.416, 5.819, 15.807], [-5.468, 8.107, 15.87], [-1.582, 5.46, 15.847], [-2.537, 8.435, 15.911], [-1.76, 6.966, 17.764], [2.112, 4.239, 17.709], [0.631, 7.709, 17.421], [-3.246, 10.39, 17.557], [-1.989, 4.104, 17.601], [-5.882, 6.81, 17.67], [-3.789, 5.603, 17.474], [0.091, 2.83, 17.487], [-5.112, 3.76, 17.627], [-1.25, 1.01, 17.618], [-0.006, 5.325, 17.76], [-3.922, 8.046, 17.837], [-0.27, 7.004, 19.485], [-4.191, 9.72, 19.556], [-3.417, 6.651, 19.539], [0.41, 3.911, 19.53], [-3.65, 3.778, 19.439], [0.201, 1.027, 19.482], [-2.195, 8.555, 19.638], [1.68, 5.774, 19.661], [-5.375, 5.438, 19.488], [-1.535, 2.677, 19.408], [-1.64, 5.196, 19.635], [-5.563, 7.943, 19.669], [-1.562, 6.846, 21.547], [2.295, 4.093, 21.611], [0.843, 7.514, 21.36], [-3.051, 10.295, 21.413], [-1.784, 3.912, 21.472], [-5.65, 6.682, 21.518], [-3.549, 5.396, 21.389], [0.309, 2.652, 21.412], [-4.948, 3.618, 21.501], [-1.066, 0.858, 21.556], [0.158, 5.163, 21.596], [-3.702, 7.922, 21.575], [-0.091, 6.816, 23.392], [-3.957, 9.555, 23.427], [-3.256, 6.526, 23.376], [0.592, 3.798, 23.441], [-3.474, 3.601, 23.228], [0.384, 0.887, 23.394], [-1.937, 8.361, 23.575], [1.886, 5.622, 23.604], [-5.219, 5.279, 23.247], [-1.335, 2.537, 23.258], [-1.503, 5.025, 23.484], [-5.359, 7.792, 23.53]]}, "structure_relaxed_in_r2scan": {"lattice_angstrom": [[3.869, 5.472, 0.0], [-7.738, 5.472, 0.0], [-1.372, 2.218, 41.081]], "species": ["Ni", "Ni", "Ni", "Ni", "Ni", "Ni", "Si", "Si", "Ni", "Si", "Si", "Ni", "Si", "Ni", "Si", "Si", "Ni", "Si", "Ni", "Ni", "Ni", "Ni", "Ni", "Ni", "Ni", "P", "Al", "Al", "P", "Al", "P", "P", "P", "P", "Al", "Al", "Al", "Al", "Al", "Al", "P", "P", "P", "Al", "P", "Al", "P", "Al", "P", "Al", "P", "Al", "P", "Al", "P", "Al", "P", "Al", "P", "Al", "P", "Al", "P", "Al", "P", "Al", "P", "Al", "P", "Al", "P", "Al", "P", "Al", "P", "Al", "P", "Al", "P", "Al", "P", "Al", "P", "Al", "P", "P", "P", "P", "Al", "Al", "Al", "Al", "Al", "Al", "P", "P", "P", "P", "Al", "P", "Al", "Al", "Ni", "P", "Ni", "Ni", "Ni", "Ni", "Ni", "Ni", "Si", "Si", "Ni", "Si", "Ni", "Si", "Ni", "Si", "Si", "Ni", "Si", "Si", "Ni", "Ni", "Ni", "Ni", "Ni", "Ni", "Ni", "Ni", "Ni", "Ni", "Si", "Si", "Ni", "Ni", "Si", "Si", "Ni", "Ni", "Si", "Si", "Si", "Si", "Ni", "Ni", "Ni", "Ni", "Ni", "Ni", "Ni", "Ni", "Ni", "Ni", "Ni", "Ni", "Si", "Si", "Ni", "Ni", "Si", "Si", "Ni", "Ni", "Si", "Si", "Si", "Si", "Ni", "Ni", "Ni", "Ni", "Ni", "Ni", "Ni", "Ni"], "cartesian_positions_angstrom": [[-2.356, 2.903, -15.962], [2.466, 5.426, -15.895], [-1.429, 8.092, -15.869], [-6.234, 5.78, -15.823], [-2.096, 5.504, -15.631], [-0.028, 4.329, -15.639], [-4.174, 4.542, -15.505], [-3.588, 9.334, -15.382], [-3.887, 7.063, -15.482], [-0.237, 1.866, -15.423], [0.225, 6.571, -15.311], [1.847, 2.874, -15.461], [-1.79, 3.865, -14.036], [-1.905, 9.719, -13.856], [1.628, 4.665, -13.958], [-2.031, 7.127, -13.918], [1.976, 7.0, -13.858], [-5.637, 6.656, -13.762], [-0.038, 8.266, -13.57], [-3.912, 10.973, -13.616], [-3.486, 5.435, -13.409], [0.33, 2.833, -13.36], [-0.437, 5.507, -13.277], [-3.931, 8.15, -13.201], [1.823, 5.344, -11.776], [-3.853, 9.798, -11.744], [-2.004, 2.505, -11.684], [-1.912, 8.223, -11.638], [-3.835, 4.109, -11.637], [-5.792, 8.231, -11.572], [-0.144, 4.121, -11.509], [-1.928, 6.863, -9.697], [-5.784, 6.851, -9.668], [1.95, 6.782, -9.638], [-3.85, 5.49, -9.715], [-3.831, 10.941, -9.66], [-0.008, 5.478, -9.608], [-1.92, 8.206, -7.753], [-5.794, 8.206, -7.732], [-1.938, 2.743, -7.741], [-3.862, 4.114, -7.771], [-3.855, 9.564, -7.743], [0.004, 4.088, -7.709], [-3.861, 5.467, -5.817], [-1.929, 6.845, -5.809], [-7.735, 5.473, -5.81], [-5.796, 6.836, -5.801], [0.001, 5.474, -5.794], [-1.934, 1.369, -5.808], [-1.935, 8.208, -3.869], [-3.869, 4.104, -3.869], [1.935, 2.736, -3.869], [-3.869, 9.576, -3.869], [-1.935, 2.736, -3.869], [0.0, 4.104, -3.869], [-3.869, 5.472, -1.935], [-1.935, 6.84, -1.935], [-7.738, 5.472, -1.935], [-5.804, 6.84, -1.935], [0.0, 5.472, -1.935], [-1.935, 1.368, -1.935], [-1.935, 8.208, 0.0], [-3.869, 4.104, 0.0], [-5.804, 8.208, 0.0], [-3.869, 9.576, 0.0], [-1.935, 2.736, 0.0], [0.0, 4.104, 0.0], [-3.869, 5.472, 1.935], [-1.935, 6.84, 1.935], [-7.738, 5.472, 1.935], [-5.804, 6.84, 1.935], [0.0, 5.472, 1.935], [-1.935, 1.368, 1.935], [-1.935, 8.208, 3.869], [-3.869, 4.104, 3.869], [-5.804, 8.208, 3.869], [-3.869, 9.576, 3.869], [-1.935, 2.736, 3.869], [0.0, 4.104, 3.869], [-3.876, 5.474, 5.792], [-1.94, 6.838, 5.806], [-7.737, 5.464, 5.817], [-5.806, 6.843, 5.809], [-0.004, 5.47, 5.811], [-1.934, 1.361, 5.798], [-3.879, 4.083, 7.703], [-0.0, 4.088, 7.742], [-3.876, 9.581, 7.768], [-1.951, 8.212, 7.738], [-1.938, 2.729, 7.729], [-5.805, 8.203, 7.754], [-3.9, 5.477, 9.596], [0.017, 5.455, 9.666], [-3.873, 10.953, 9.716], [-1.936, 6.774, 9.632], [1.932, 6.842, 9.661], [-5.822, 6.856, 9.694], [-4.044, 4.132, 11.501], [-1.945, 2.756, 11.556], [-3.866, 9.552, 11.623], [-5.813, 8.2, 11.649], [-2.024, 7.976, 11.672], [-2.064, 5.331, 11.743], [-0.0, 4.307, 11.746], [-0.119, 2.671, 13.228], [-4.35, 5.498, 13.284], [-3.585, 2.791, 13.312], [-3.552, 10.91, 13.373], [-0.076, 5.532, 13.601], [-3.935, 8.321, 13.637], [2.079, 6.61, 13.739], [-5.929, 7.11, 13.916], [-1.983, 6.976, 13.832], [-2.261, 4.631, 13.906], [1.893, 4.233, 13.852], [-1.799, 9.303, 14.022], [-1.815, 2.896, 15.384], [-3.668, 6.526, 15.338], [-0.273, 7.28, 15.34], [-0.025, 1.329, 15.474], [0.261, 3.841, 15.417], [-4.208, 10.003, 15.485], [-5.726, 5.528, 15.608], [-3.869, 4.052, 15.591], [1.416, 5.796, 15.823], [-5.434, 8.114, 15.873], [-1.535, 5.461, 15.858], [-2.529, 8.432, 15.937], [-1.758, 6.974, 17.784], [2.108, 4.242, 17.725], [0.604, 7.708, 17.416], [-3.252, 10.391, 17.548], [-2.026, 4.119, 17.614], [-5.914, 6.83, 17.667], [-3.789, 5.623, 17.478], [0.07, 2.839, 17.469], [-5.12, 3.791, 17.636], [-1.273, 1.027, 17.622], [-0.01, 5.319, 17.788], [-3.93, 8.04, 17.858], [-0.252, 6.991, 19.492], [-4.174, 9.707, 19.552], [-3.394, 6.645, 19.557], [0.426, 3.897, 19.528], [-3.66, 3.763, 19.454], [0.192, 1.01, 19.475], [-2.196, 8.562, 19.638], [1.679, 5.772, 19.664], [-5.358, 5.461, 19.489], [-1.524, 2.689, 19.412], [-1.641, 5.201, 19.64], [-5.565, 7.948, 19.671], [-1.56, 6.873, 21.562], [2.294, 4.118, 21.612], [0.832, 7.535, 21.368], [-3.058, 10.312, 21.407], [-1.807, 3.94, 21.486], [-5.673, 6.711, 21.533], [-3.554, 5.397, 21.411], [0.299, 2.654, 21.417], [-4.985, 3.64, 21.522], [-1.101, 0.878, 21.563], [0.143, 5.161, 21.611], [-3.717, 7.92, 21.591], [-0.085, 6.806, 23.402], [-3.944, 9.561, 23.424], [-3.209, 6.519, 23.396], [0.616, 3.778, 23.448], [-3.485, 3.611, 23.241], [0.382, 0.906, 23.366], [-1.934, 8.386, 23.612], [1.899, 5.622, 23.632], [-5.228, 5.296, 23.236], [-1.349, 2.543, 23.239], [-1.477, 4.999, 23.53], [-5.346, 7.803, 23.55]]}}], "notes_on_the_results": {"notes": ["the search could add or remove atoms at the chemical potentials given, as if from a reservoir, and the interface energy includes what that gained; had the two crystals been their only source, with pure elements left over, the same cells would give 1.41 J/m², or less if those elements reacted in turn"]}, "run_times": ["structure search with the learned potential PET-MAD (176 atoms): 1,235 s on 16 vCPUs (AMD EPYC).", "r²SCAN relaxation in our DFT code (176 atoms): 168 s on 16 vCPUs (AMD EPYC).", "r²SCAN single point in our DFT code (176 atoms): 1,131 s on 16 vCPUs (AMD EPYC)."]}